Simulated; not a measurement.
{"series": "Cu adatoms on Si(111), with different endings", "what_changes": "the surface's ending", "about": "These values are gathered from the members' own records, and the series may have further members that aren't given here. A pair of members is compared in the methods that have both. The methods disagree on it if two put it in opposite orders, each by more than any stated margin, and it's otherwise too close to tell if one is within that margin. Signs are counted likewise. A percentage is null where the mean size is within the margin. Agreement between methods doesn't show that they're right.", "quantities": [{"quantity": "adsorption energy, in eV", "methods_and_checks": ["Plane-wave PAW in the DFT code. Sites and paths were searched on a learned potential that was corrected to each member's first method, and were converged in every semilocal one, while any hybrid's values are single points. An adsorption energy is from the clean slab and the free atom, and is negative where the atom binds. Against 26 measured adsorption energies of metal atoms, nearly all on metals, r²SCAN+rVV10's median error is 26% (0.53 eV; always guessing the measured median gives 15%), and it binds too strongly in 21. That misses our mark of 10%."], "members": [{"member": "Si(111), with one CH₃ on each top Si atom", "note": "Its own record lists a doubt, and the adatom is only metastable on the surface. The search's lowest site opens no bond of the surface's caps. A separate start, with the atom inside one of the surface's bonds to H, ended with one C–H bond open, 0.08 eV lower in r²SCAN+rVV10. So any barriers are those of a metastable adatom, and the barrier to that reaction wasn't calculated. Any adsorption energy in this series is that of the opened structure.", "r²SCAN+rVV10": -0.431, "rev-vdW-DF2": -0.053, "PBEsol": -0.431}, {"member": "Si(111), with one Cl on each top Si atom", "note": "Its own record lists a doubt.", "r²SCAN+rVV10": -2.108, "rev-vdW-DF2": -1.701, "PBEsol": -2.393, "HSE06+D3(BJ)": -1.76}, {"member": "Si(111), with one F on each top Si atom", "note": "Its own record lists a doubt, and the adatom is only metastable on the surface. A rearranged structure has an adsorption energy of -2.23 eV in r²SCAN+rVV10.", "r²SCAN+rVV10": -1.195, "rev-vdW-DF2": -1.537, "PBEsol": -1.318, "HSE06+D3(BJ)": -0.841}, {"member": "Si(111), with one H on each top Si atom", "note": "Its own record lists a doubt, and the adatom is only metastable on the surface. A rearranged structure has an adsorption energy of -2.23 eV in r²SCAN+rVV10. The search's lowest site opens no bond of the surface's caps. A separate start, with the atom inside one of the surface's bonds to H, ended with one Si–H bond open, 0.37 eV higher in r²SCAN+rVV10. That is only a local minimum, and other such structures, which can be far lower, weren't sought.", "r²SCAN+rVV10": -1.506, "rev-vdW-DF2": -1.091, "PBEsol": -1.944, "HSE06+D3(BJ)": -1.055}], "agreement": {"margin": 0.02, "all methods": {"on_each_member's_sign": {"agree": 4, "disagree": 0}, "on_each_pair's_order": {"agree": 5, "disagree": 1}}, "rev-vdW-DF2 against r²SCAN+rVV10": {"on_each_member's_sign": {"agree": 4, "disagree": 0}, "on_each_pair's_order": {"agree": 5, "disagree": 1}, "mean_difference": 0.215, "mean_absolute_difference_as_percent_of_the_mean_size": 29.4, "mean_absolute_difference_in_changes_between_members_as_percent_of_their_mean_size": 43.1}, "PBEsol against r²SCAN+rVV10": {"on_each_member's_sign": {"agree": 4, "disagree": 0}, "on_each_pair's_order": {"agree": 6, "disagree": 0}, "mean_difference": -0.211, "mean_absolute_difference_as_percent_of_the_mean_size": 16.1, "mean_absolute_difference_in_changes_between_members_as_percent_of_their_mean_size": 27.6}, "HSE06+D3(BJ) against r²SCAN+rVV10": {"on_each_member's_sign": {"agree": 3, "disagree": 0}, "on_each_pair's_order": {"agree": 3, "disagree": 0}, "mean_difference": 0.384, "mean_absolute_difference_as_percent_of_the_mean_size": 24.0, "mean_absolute_difference_in_changes_between_members_as_percent_of_their_mean_size": 11.3}}}]}